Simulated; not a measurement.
{"formula": "FeCo5", "space_group": "P-1", "property": "plasma frequency and Fermi velocity", "method": {"name": "r²SCAN", "program": "The DFT code and BoltzTraP2 26.3.1", "known_error": "In our tests on 28 metals, its plasma frequencies missed the measured ones by 13% in the median and were mostly too high, most of all in the magnets Fe and FeSn, at 1.7 and 2.6 times the measured."}, "notes": ["BoltzTraP2 interpolated the bands from 1572 irreducible k-points. The sums over the Fermi surface are at 300 K, without spin–orbit coupling. The plasma frequency is Drude's, unscreened. All electrons are taken to have one mean free path λ, which isn't calculated. Correlations that make electrons heavier are left out.", "These are the figures of the magnetic order that is given, and can change much with that order.", "The remaining notes are on the crystal's structure and ground state.", "r²SCAN puts the magnetic metals Cr, Fe and Co too low in energy beside many of their compounds, so one that has been made can seem unstable, most of all where that element is among its competing phases.", "r²SCAN can give a metal moments that are too large, or that the real one lacks, and can choose the wrong order."], "structure": {"cell": {"a": 2.436, "b": 4.663, "c": 6.123, "alpha": 77.94, "beta": 82.46, "gamma": 79.98}, "sites": [["Fe", "1a", 0, 0, 0], ["Co", "1e", 0.5, 0.5, 0], ["Co", "2i", 0.1631, 0.167, 0.334], ["Co", "2i", 0.3293, 0.3334, 0.6682]], "relaxed_in": "r²SCAN", "starting_structure": "a calculated one from the Alexandria database"}, "values": {"plasma_frequency_eV": 7.56, "rms_fermi_velocity_1e5_m_per_s": 5.47, "resistivity_times_mean_free_path_1e-16_ohm_m2": 6.09, "lowest_plasma_frequency_eV": 6.99, "highest_plasma_frequency_eV": 8.1, "resistivity_times_mean_free_path_along_best_axis_1e-16_ohm_m2": 5.02, "resistivity_times_mean_free_path_along_worst_axis_1e-16_ohm_m2": 7.97, "spin_polarisation_of_current_percent": 52}, "ground_state": {"method": "r²SCAN", "program": "dft", "energy_above_hull_meV_per_atom": 17, "magnetic_order": "ferromagnetic"}, "notes_on_the_results": {"notes": ["The plasma frequency is 8.10 eV at 5° from the normal to the bc plane, 7.54 at 5° from b and 6.99 at 5° from the normal to the ab plane, with a root mean square of 7.56.", "The resistivity times λ is 5.02 × 10⁻¹⁶ Ω m² at 16° from the normal to the bc plane, 5.97 at 15° from b and 7.97 at 4° from the normal to the ab plane, with a harmonic mean of 6.09.", "The mean plasma frequency is 6.58 eV for the majority spin and 3.71 eV for the minority spin, which add in squares. In these sums the two spins have 0.13 and 0.68 states per eV and atom, with root-mean-square velocities of 12.0 and 2.93 × 10⁵ m/s. With one relaxation time, the current's spin polarisation is 52%, in favour of the majority spin."]}, "run_times": {"this_property": ["r²SCAN single point with band energies, 6 runs (6 atoms, 1,400 k-points, spin-polarised): from 23 s to 66 s (both of those: bands at 301 k-points) on 16 vCPUs, summing to 5.0 min.", "BoltzTraP2, band interpolation and Boltzmann transport, 2 runs (6 atoms): 24 s (13 bands, 602 irreducible k-points) and 28 s (14 bands, 1,572 irreducible k-points) on 4 vCPUs (AMD EPYC).", "Together these used 83 vCPU-minutes."]}}